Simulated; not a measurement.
{"conductor": "W (bcc)", "boundary": "Σ73 (11 5 0)[001] symmetric tilt boundary", "disorientation_deg": 41.1, "series": ["The resistance of grain boundaries in W (bcc): symmetric tilt about [001]", "The resistance of the Σ73 (11 5 0)[001] symmetric tilt boundary in cubic conductors"], "method": "Landauer transmission at zero bias between two semi-infinite perfect crystals, from plane-wave PAW DFT in our DFT code, in r²SCAN, PBEsol, LAK (the meta-GGA of Lebeda, Aschebrock and Kümmel) and PBEsol+SOC (with spin–orbit coupling), all on one structure. The junction's potential comes from a slab of 194 atoms, with about 15 Å or more of each crystal, k-points that span 38 Å or more, a Gaussian smearing of 0.1 eV and no search for lower electronic states. Each crystal's potential comes from a bulk run of its own. The plane waves fade out smoothly around 330 eV in r²SCAN, 330 eV in PBEsol, 570 eV in LAK and 330 eV in PBEsol+SOC. The conductance per area, G, is averaged over the electrons' energies at 300 K, with the atoms at rest, and is summed over 1,133 inequivalent k-points in r²SCAN, which the program refined. With G₁ and G₂ the perfect crystals' ballistic conductances, the specific resistance is 1/G − (1/G₁ + 1/G₂)/2, a formula that takes the arriving electrons' directions to be randomised. 1 fΩ m² is 10⁻¹⁵ Ω m². In r²SCAN, PBEsol, LAK and PBEsol+SOC we left out the program's second self-consistent run, at 300 K and on refined k-points.", "structure_found_by": "The clean boundary is flat, ordered and at 0 K. 5,129 trials on interatomic potentials, ranked by the learned potential PET-MAD, proposed its forms. r²SCAN relaxed the best in a periodic bicrystal, whose boundaries are about 16 Å apart, and this is the lowest that ended soundly, or the simplest that ties with it. It was then set between two perfect crystals at r²SCAN's lattice, which were held at the offset of that bicrystal's grains, and r²SCAN relaxed the 21 Å between them again, in a slab with about 7 Å or more of each.", "tests": "On 15 ordered grain boundaries in 11 conductors, 25 Å of each crystal in the slab changed the resistance by at most 0.5%. Relaxing a region about 10 Å thicker around each of those boundaries changed its resistance by at most 2%. As a second code, SIESTA with TBtrans repeated 200 of our smaller ordered boundaries in PBEsol, on the same structures and by the same formula. Of those, 95 had a guest, and 183 were drawn at random. It gave no result on 2 more. Our DFT code's whole resistance differed from SIESTA's by a median 1.3%, and by at most 20%.", "lab_check": "This method missed its lab check. As a share of what measured polycrystals show for each boundary crossed, which is itself uncertain by up to twofold, the median resistance of clean coincidence boundaries was about 90% in Al, 20% in Cu and 20% in Ni. Against less certain measurements it was about 50% in Au and 80% in Mo. Aluminium's coherent twin resisted 9 times as much as in its one measurement, in each of two programs. Earlier studies by this method missed too, as real boundaries in bulk metals resisted more than the calculated ones.", "doubts": ["Some of these results are doubtful; see the notes after them."], "results": {"r²SCAN": {"specific_resistance_fOhm_m2": 1.32, "conductance_per_fOhm_m2": 0.4026, "perfect_crystal's_ballistic_conductance_per_fOhm_m2": 0.856, "percent_of_channels_reflected": 53.0, "program's_estimate_of_the_k_sum's_error_in_the_conductance_percent": 1.0}, "PBEsol": {"specific_resistance_fOhm_m2": 1.22, "conductance_per_fOhm_m2": 0.438, "perfect_crystal's_ballistic_conductance_per_fOhm_m2": 0.938, "percent_of_channels_reflected": 53.3, "program's_estimate_of_the_k_sum's_error_in_the_conductance_percent": 0.8}, "LAK": {"specific_resistance_fOhm_m2": 1.52, "conductance_per_fOhm_m2": 0.3511, "perfect_crystal's_ballistic_conductance_per_fOhm_m2": 0.754, "percent_of_channels_reflected": 53.4, "program's_estimate_of_the_k_sum's_error_in_the_conductance_percent": 0.9}, "PBEsol+SOC": {"specific_resistance_fOhm_m2": 1.45, "conductance_per_fOhm_m2": 0.3693, "perfect_crystal's_ballistic_conductance_per_fOhm_m2": 0.796, "percent_of_channels_reflected": 53.6, "program's_estimate_of_the_k_sum's_error_in_the_conductance_percent": 0.9}}, "range_across_methods_as_percent_of_their_mean": 22.2, "resistivity_that_one_such_boundary_across_a_line_every_10_nm_would_add_uOhm_cm": {"r²SCAN": 13.2, "PBEsol": 12.2, "LAK": 15.2, "PBEsol+SOC": 14.5}, "copper_calculated_likewise": {"boundary": "Σ5 (210)[001] symmetric tilt boundary", "specific_resistance_fOhm_m2": {"r²SCAN": 0.142, "PBEsol": 0.14, "LAK": 0.146}, "this_boundary's_over_that": {"r²SCAN": 9.3, "PBEsol": 8.7, "LAK": 10}}, "the_boundary": {"about": "In r²SCAN, for the clean boundary in the periodic bicrystal. A bond joins atoms within 3.83 Å. An atom is disturbed if its neighbours lie, as a root mean square, over a tenth of the shortest bond from their places in either grain.", "lattice_constants_A": [3.169, 3.169, 3.169], "energy_J_m2": 3.051, "excess_volume_A3_per_A2": 0.35, "repeat's_area_A2": 60.7, "the_boundary's_plane_is": "no mirror or glide plane", "disturbed_atoms_per_nm2": 33.0, "net_bonds_missing_per_nm2": 11.5, "shortest_distances_A": {"bicrystal": {"W–W": 2.45}, "bulk": {"W–W": 2.74}}}, "its_electrons": {"method": "r²SCAN", "percent_reflected_at_0.15_eV_below_the_Fermi_level_at_it_and_0.15_eV_above": [52, 53, 56], "least_and_most_Bader_charge_e": {"between_the_crystals": {"W": [-0.1, 0.1]}, "in_the_lower_crystal": {"W": 0.01}}}, "structure": {"repeat_in_the_plane_A": [[3.169, 0.0, 0.0], [1.5845, 19.1455, 0.0]], "lower_crystal": {"fills_the_heights_below_A": 4.997, "vectors_A": [[3.169, 0.0, 0.0], [1.5845, 19.1455, 0.0], [0.0, 7.0812, 0.2623]], "atoms_A": [["W", 4.344, 18.237, 7.751]]}, "atoms_between_A": [["W", 2.76, 4.862, 5.122], ["W", 2.756, 11.946, 5.39], ["W", 2.757, 19.027, 5.648], ["W", 1.176, 6.96, 5.913], ["W", 1.172, 14.036, 6.184], ["W", 2.761, 1.976, 6.44], ["W", 2.758, 9.063, 6.7], ["W", 2.754, 16.135, 6.96], ["W", 1.18, 4.071, 7.224], ["W", 1.173, 11.158, 7.499], ["W", 4.343, 18.237, 7.742], ["W", 2.767, 6.168, 8.004], ["W", 2.754, 13.25, 8.286], ["W", 1.177, 1.195, 8.54], ["W", 1.176, 8.274, 8.791], ["W", 4.336, 15.339, 9.065], ["W", 2.767, 3.279, 9.326], ["W", 2.75, 10.378, 9.602], ["W", 2.748, 17.456, 9.827], ["W", 1.187, 5.369, 10.102], ["W", 1.163, 12.458, 10.409], ["W", 2.756, 0.412, 10.631], ["W", 2.76, 7.486, 10.858], ["W", 2.744, 14.549, 11.161], ["W", 1.2, 2.494, 11.461], ["W", 1.162, 9.588, 11.683], ["W", 4.321, 16.672, 11.887], ["W", 2.795, 4.544, 12.19], ["W", 2.743, 11.688, 12.54], ["W", 2.75, 18.8, 12.708], ["W", 1.208, 6.705, 12.893], ["W", 1.208, 13.772, 13.322], ["W", 2.755, 1.707, 13.602], ["W", 2.68, 8.799, 13.768], ["W", 2.68, 15.943, 13.915], ["W", 1.293, 3.708, 14.443], ["W", 1.087, 10.825, 14.65], ["W", 4.376, 17.995, 14.718], ["W", 2.922, 5.854, 14.825], ["W", 3.817, 14.679, 15.809], ["W", 0.879, 0.914, 15.876], ["W", 0.852, 8.031, 15.91], ["W", 2.154, 12.6, 16.442], ["W", 1.801, 5.683, 16.999], ["W", 3.458, 17.777, 17.067], ["W", 3.611, 10.563, 17.279], ["W", 3.427, 3.523, 17.383], ["W", 2.053, 15.596, 17.797], ["W", 2.068, 8.523, 18.18], ["W", 1.994, 1.462, 18.242], ["W", 3.64, 13.461, 18.588], ["W", 3.536, 6.439, 18.975], ["W", 1.977, 18.507, 19.093], ["W", 2.042, 11.402, 19.394], ["W", 1.95, 4.277, 19.64], ["W", 3.596, 16.373, 19.894], ["W", 3.602, 9.31, 20.228], ["W", 0.374, 2.217, 20.374], ["W", 2.024, 14.287, 20.679], ["W", 1.99, 7.192, 21.026], ["W", 1.99, 0.123, 21.19], ["W", 3.607, 12.193, 21.483], ["W", 3.563, 5.081, 21.754], ["W", 1.998, 17.174, 21.983], ["W", 2.011, 10.094, 22.293], ["W", 1.98, 2.989, 22.513], ["W", 3.588, 15.074, 22.78], ["W", 3.576, 7.986, 23.087], ["W", 0.4, 0.907, 23.295], ["W", 2.007, 12.982, 23.578], ["W", 1.987, 5.873, 23.858], ["W", 3.577, 17.954, 24.091], ["W", 3.583, 10.881, 24.376], ["W", 0.402, 3.782, 24.627], ["W", 1.999, 15.863, 24.885], ["W", 1.997, 8.775, 25.166], ["W", 1.991, 1.688, 25.407], ["W", 3.582, 13.764, 25.679], ["W", 3.576, 6.675, 25.951], ["W", 1.993, 18.744, 26.201]], "upper_crystal": {"fills_the_heights_above_A": 26.334, "vectors_A": [[-3.169, 0.0, 0.0], [-1.5845, -19.1455, 0.0], [0.0, -7.0812, 0.2623]], "atoms_A": [["W", 0.41, 0.908, 23.318]]}}, "notes_on_the_results": {"doubts": ["In the transmission's longer slab r²SCAN leaves a force of 0.14 eV/Å on a relaxed atom."]}, "run_times": ["r²SCAN relaxation between two leads, in our DFT code (134 atoms): 37 s on one H100.", "r²SCAN transmission in our DFT code (194 atoms): 759 s on one H100.", "PBEsol transmission in our DFT code (194 atoms): 883 s on one H100.", "LAK transmission in our DFT code (194 atoms): 909 s on one H100.", "PBEsol+SOC transmission in our DFT code (194 atoms): 5,524 s on one H100."]}